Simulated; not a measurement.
{"formula": "Zn2GeSiAs4", "space_group": "I-4", "property": "lattice thermal conductivity", "of": {"temperature_K": 300}, "method": {"name": "the phonons' Boltzmann equation with three-phonon, four-phonon and isotope scattering, and wave-like tunnelling between branches, on forces from r²SCAN", "program": "The DFT code, phono3py 4.13 and FourPhonon 1.3, with our own scripts for the force constants", "known_error": "In our test of r²SCAN near 300 K on 44 crystals that are bonded in three dimensions, it lay typically 13% above single crystals' measured values and 50% above polycrystals', and one in ten was off by a factor of 2."}, "notes": ["Ge and Si are ordered here on sites with like surroundings, over which a real sample may mix them at random. The conductivity is the ordered model's. Scattering by disorder is left out, so the disordered alloy's may be several times lower, above all where it mixes unlike masses.", "The conductivity is a mean over directions, for the perfect lattice as it is at 0 K, whether or not that survives to this temperature.", "The force constants were fitted to the forces in 178 randomly displaced supercells, with Born charges found by perturbation theory with r²SCAN.", "The strongest bonds set the cubic forces' share, which says little of a loosely held atom.", "The carriers' medians are weighted by the heat that each mode carries, and that of the free path needn't be the product of the other two. These medians follow whichever modes still carry the heat, so more scattering can raise them.", "Branches are counted from the lowest at each wavevector.", "The phonons' mesh has 1,210 wavevectors, and a listed mode's share of the heat is that of all its equivalent wavevectors together. The modes nearest Γ also stand for the longer waves that the mesh misses, so their shares, and those of the lowest frequencies, depend on the mesh.", "Tunnelling between branches is in the conductivity, and is left out of the shares of the heat and of the medians.", "The grains' walls are taken to scatter every phonon. The values by axis within one grain have the bulk crystal's tunnelling.", "An element's sites are numbered in the order in which the structure lists them.", "Wavevectors q are in the reciprocal axes of the conventional cell."], "values": {"conductivity_W_per_m_K": 19, "conductivity_by_axis_W_per_m_K": {"a": 20, "b": 20, "c": 19}, "isotopically_pure_conductivity_W_per_m_K": 20, "conductivity_in_100_nm_grains_W_per_m_K": 7.3, "conductivity_by_axis_within_one_100_nm_grain_W_per_m_K": {"a": 7.7, "b": 7.7, "c": 6.3}, "frequency_below_which_heat_is_carried_in_100_nm_grains_cm-1": {"50%": 69, "90%": 156}, "percent_of_heat_by_the_lowest_three_branches_in_100_nm_grains": 57, "lattice_thermal_diffusivity_mm2_per_s": 11, "isochoric_heat_capacity_MJ_per_m3_K": 1.73, "heat_carriers": {"median_free_path_nm": 250, "median_speed_km_per_s": 2.6, "median_lifetime_ps": 70, "percent_of_heat_capacity_that_carries_half_the_heat": 0.72}, "frequency_below_which_heat_is_carried_cm-1": {"50%": 48, "90%": 103}, "percent_of_heat_by_frequency_cm-1": {"0 to 20": 11, "20 to 40": 30, "40 to 60": 26, "60 to 80": 15, "80 to 100": 6, "100 to 120": 4, "120 to 140": 2, "140 to 160": 1, "over 160": 4}, "percent_of_heat_by_branch": {"1": 31, "2": 26, "3": 24, "4": 2, "5": 3, "6": 3, "7 to 24": 11}, "modes_that_carry_the_most_heat": [{"branch": 3, "at": "q = (1/11, 0, 0)", "equivalent_wavevectors": 4, "frequency_cm-1": 26, "speed_km_per_s": 4.8, "lifetime_ps": 300, "percent_of_heat": 4.8}, {"branch": 3, "at": "q = (1/11, 0, 1/5)", "equivalent_wavevectors": 8, "frequency_cm-1": 42, "speed_km_per_s": 5.0, "lifetime_ps": 130, "percent_of_heat": 4.3}, {"branch": 1, "at": "q = (1/11, 0, 1/5)", "equivalent_wavevectors": 8, "frequency_cm-1": 20, "speed_km_per_s": 2.4, "lifetime_ps": 520, "percent_of_heat": 4.0}, {"branch": 3, "at": "q = (0, 0, 1/5)", "equivalent_wavevectors": 2, "frequency_cm-1": 28, "speed_km_per_s": 4.7, "lifetime_ps": 320, "percent_of_heat": 2.9}, {"branch": 1, "at": "q = (1/11, 0, 0)", "equivalent_wavevectors": 4, "frequency_cm-1": 17, "speed_km_per_s": 3.2, "lifetime_ps": 310, "percent_of_heat": 2.3}, {"branch": 2, "at": "q = (1/11, 0, 0)", "equivalent_wavevectors": 4, "frequency_cm-1": 18, "speed_km_per_s": 3.3, "lifetime_ps": 290, "percent_of_heat": 2.2}, {"branch": 1, "at": "q = (1/11, 1/11, 0)", "equivalent_wavevectors": 4, "frequency_cm-1": 19, "speed_km_per_s": 2.4, "lifetime_ps": 600, "percent_of_heat": 2.2}, {"branch": 2, "at": "q = (1/11, 1/11, 1/5)", "equivalent_wavevectors": 8, "frequency_cm-1": 27, "speed_km_per_s": 2.6, "lifetime_ps": 270, "percent_of_heat": 2.1}], "heat_capacity_weighted_anharmonic_linewidth_percent_of_frequency": 0.54, "cubic_forces_at_classical_thermal_displacements_percent_of_harmonic": 16, "four_phonon_percent_of_heat_carrying_phonons_scattering": 9, "tunnelling_percent_of_conductivity": 1}, "structure": {"cell": {"a": 5.64, "c": 11.061}, "sites": [["Zn", "2a", 0, 0, 0], ["Zn", "2c", 0, 0.5, 0.25], ["Ge", "2b", 0, 0, 0.5], ["Si", "2d", 0, 0.5, 0.75], ["As", "8g", 0.243, 0.2559, 0.6276]], "relaxed_in": "r²SCAN", "starting_structure": "a calculated one from the Open Quantum Materials Database"}, "ground_state": {"method": "r²SCAN", "program": "dft", "energy_above_hull_meV_per_atom": 0, "magnetic_order": "none"}, "notes_on_the_results": {"notes": ["The conductivity would be 10% higher without four-phonon scattering, and 1% lower in the relaxation-time approximation.", "Our own correction for the longest sound waves, which phono3py's mesh samples poorly, gives 14% of the conductivity.", "By the fitted force constants, the lowest optical mode at Γ is 78 cm⁻¹, moving the atoms mostly perpendicular to c, with 48% of its kinetic energy on Zn (28% on Zn2 and 20% on Zn1) and 44% on As; and the lowest mode of the waves that double the cell, at q = (1/2, 1/2, 0), is 62 cm⁻¹, moving the atoms mostly perpendicular to c, with 48% of its kinetic energy on As, 34% on Zn (30% on Zn1) and 18% on Ge.", "A separate calculation of its harmonic spectrum, by frozen waves, found no imaginary mode at its own wavevectors.", "The remaining notes are on the crystal's structure and ground state.", "At its size, the gap in r²SCAN is typically 20 to 40% too narrow, by our tests, and can be under half the real one."]}, "run_times": {"this_property": ["Drawing of randomly displaced supercells: 1 s on 4 vCPUs (AMD EPYC).", "r²SCAN single point, 66 runs: from 8 s (40 atoms, 9 k-points) to 16 s (40 atoms, 12 k-points) on 16 vCPUs (AMD EPYC), summing to 13 min.", "r²SCAN single point, 116 runs: from 17 s (24 atoms, 12 k-points) to 36 s (32 atoms, 12 k-points) on 4 vCPUs (AMD EPYC), summing to 48 min.", "r²SCAN DFPT permittivity and Born charges with their ground state (8 atoms, 128 k-points, 432-point k-mesh for the density and further k-points of its own for the field's response): 77 s on 16 vCPUs (AMD EPYC).", "phono3py and FourPhonon, phonon Boltzmann transport with three-phonon scattering and randomly sampled four-phonon processes, after a fit of force constants to given forces (8 atoms, 1,210 three-phonon q-points): 2.3 min on 16 vCPUs (AMD EPYC).", "Together these used 7.5 vCPU-hours."]}}